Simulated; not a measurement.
{"formula": "Ca2Pd3Al", "space_group": "R-3m", "property": "surface energy and work function", "of": {"face": "(0 0 0 1)", "terminations": ["Al, with Ca at 0.47 Å beneath it as cut", "Ca, with 3 Pd at 1.56 Å beneath it as cut"]}, "method": {"name": "r²SCAN on a slab", "program": "dft", "known_error": "In our r²SCAN tests, work functions were 0.2 eV too low on average and up to 0.7 (37 faces of 16 crystals), and five elements' mean surface energies within 21% of measurement; compounds' are untested."}, "notes": ["The surface stress is rough: in our test on one face of a metal, it went from 0.8 to 1.9 N/m with the mesh and the thickness.", "The cut breaks 21.6 Ca–Pd (2.99 Å), 10.8 Ca–Al (3.31 Å), 10.8 Ca–Ca (3.40 Å) and 10.8 Pd–Al (2.61 Å) bonds per nm², for the two new faces together.", "The slab's two sides differ, so its energy and stress are their means, and any pair of numbers is in the order of the terminations.", "The slab is bare and stoichiometric. A learned potential (PET-OMat) chose its cut and starting positions, from which r²SCAN relaxed it, with its middle held. A reconstruction may have been missed, and no other thickness was tried."], "structure": {"cell": {"a": 5.668, "c": 12.194}, "sites": [["Ca", "6c", 0, 0, 0.3718], ["Pd", "9d", 0.5, 0, 0.5], ["Al", "3a", 0, 0, 0]], "relaxed_in": "r²SCAN", "starting_structure": "a calculated one from the Alexandria database", "slab": {"atoms": 24, "thickness_A": 16.3, "surface_cell": {"a": 5.67, "b": 5.67, "gamma": 120.0}}}, "values": {"mean_surface_energy_J_per_m2": 1.22, "work_function_eV": [3.3, 2.3], "mean_tensile_surface_stress_averaged_over_directions_N_per_m": 1.9, "outer_atoms_move_out_from_slab_middle_A": [{"Al": -0.3}, {"Ca": -0.09}]}, "ground_state": {"method": "r²SCAN", "program": "dft", "energy_above_hull_meV_per_atom": 0, "magnetic_order": "none"}, "notes_on_the_results": {"notes": ["Another cut of this face gives 1.19 J/m²."]}, "run_times": {"this_property": ["The learned potential PET-OMat, first guess at the structure, which DFT may not use (6 atoms): 20 s on 4 vCPUs (Intel Xeon).", "The learned potential PET-OMat, screening and relaxations of candidate slabs, 3 runs (at most 112 atoms): from 27 s (1 face) to 3.0 min (12 faces) on 16 vCPUs, summing to 4.0 min.", "r²SCAN relaxation in a fixed cell, 6 runs (cell with vacuum): from 16 s (18 atoms, 49 k-points, 4 steps) to 2.2 min (48 atoms, 28 k-points, 4 steps) on 16 vCPUs, summing to 6.1 min.", "r²SCAN single point, 9 runs: from 10 s (24 atoms, 100 k-points, cell with vacuum) to 2.4 min (36 atoms, 66 k-points, cell with vacuum) on 16 vCPUs, summing to 8.8 min.", "r²SCAN single point, 3 runs (6 atoms): from 73 s (1,815 k-points) to 2.6 min (1,870 k-points) on 4 vCPUs (Intel Xeon), summing to 5.0 min.", "Together these used 5.4 vCPU-hours.", "These runs were for 6 cuts of its faces together."]}}